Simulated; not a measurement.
{"formula": "SrNi2P4", "space_group": "Fddd", "property": "Bader charges", "method": {"name": "r²SCAN, with Bader's analysis of the density", "program": "our DFT code", "known_error": "In our tests on over 100 crystals, our DFT code's and VASP's mean charges of an element differed by 0.01 e in the median, and by about 0.3 e at most, in perchlorates, where our DFT code's match a calculation with all the electrons."}, "notes": ["A Bader charge is not an oxidation state: in a salt it's usually smaller, and in an alloy it also counts how the atoms share the space.", "Our own script averages the atoms' charges, and gives any maximum of the density on a bond between two like atoms of a non-metal or metalloid to those atoms.", "Electrons between the atoms, as in an electride, count as an atom's unless the density has a maximum there."], "values": {"mean_charges_e": {"Sr": 1.46, "Ni": 0.05, "P": -0.39}, "mean_basin_volumes_Å3": {"Sr": 17.7, "Ni": 13.2, "P": 18.2}}, "structure": {"origin_choice": 2, "cell": {"a": 5.188, "b": 9.525, "c": 18.898}, "sites": [["Sr", "8a", 0.125, 0.125, 0.125], ["Ni", "16g", 0.125, 0.125, 0.505], ["P", "32h", 0.0646, 0.3176, 0.5681]], "relaxed_in": "r²SCAN", "starting_structure": "a calculated one from the Materials Project"}, "ground_state": {"method": "r²SCAN", "program": "our DFT code", "energy_above_hull_meV_per_atom": 0, "magnetic_order": "none"}, "run_times": {"this_property": ["Our DFT code, r²SCAN single point with Bader charges (14 atoms, 384 k-points): 7 s on 16 vCPUs (AMD EPYC)."]}}